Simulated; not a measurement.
{"material": "amorphous SiO₂/largely crystalline HfO₂ with an oxide layer of 75% Ti and 25% Nb", "family": "dipole layers between amorphous silica and largely crystalline hafnia", "design": {"dopant": "Ti", "codopant": "Nb", "share": 25}, "added_cations_1e14_per_cm2": {"Nb": 1.81, "Ti": 5.44}, "method": "Learned potentials made this structure. NEP89 quenched the two films, and PET-MAD relaxed them, and then, with every mass set to 25 u, melted the middle of the stack at 5000 K, held it at 3200 K for 4.5 ps, cooled it to 1400 K in 9 ps and then to 100 K, and relaxed it. r²SCAN at 500 eV (PAW, Γ point, dipole correction) then relaxed it for up to 12 steps, towards 0.12 eV/Å. Atoms tagged 0 stayed where the potentials put them, and those tagged 2 moved as one body. The undoped stacks' and crystalline oxides' values were calculated beforehand in the DFT code, with the same PAW files. A threshold shift is the vacuum step of a blank, which is the same stack with a layer of HfO₂, less this stack's.", "check_against_measurements": "This method missed its check: for six elements, differences between mean shifts were 0.32 V off, where 0.25 was allowed and predicting no change gives 0.44. That supports a large change's direction, and not its size. The other quantities are unchecked. No measured shift was compared for Nb. Measured with Ti alone, in other stacks: about +0.25 V for 1 nm of its oxide (Maeng et al., Applied Physics Letters 96, 082905, 2010).", "limits": "There is no silicon channel, gate metal or fixed charge, and the layer was put at the interface by hand. The potentials have no explicit long-range electrostatics. PET-MAD's energies favour large dipoles more than r²SCAN's do, so it probably exaggerates differences between layers. The slab's free faces can set its gap. The melt's height is fixed by an assumed volume for each oxide, which the added thickness mostly repeats.", "note": "This is one small glass. Its step scatters from glass to glass by 0.6 to 1.2 V, depending on the layer, so only the mean of many is a prediction. A state's shares are as the DFT code divides it among the atoms, and another division would give other shares.", "zero_of_the_shifts": "The blank only adds HfO₂ to HfO₂, which should shift nothing, yet its vacuum step lies 0.26 ± 0.05 V from that of the stack with no layer, for an unknown cause. So the zero of these shifts is unsure by about that much, and those from the blank were mostly more negative than the measured ones. This layer's mean shift is negative from the blank and positive from the stack with no layer, so the calculation doesn't show which way it moves a threshold.", "threshold_shift_of_all_cells_V": {"mean": -0.107, "standard_error": 0.066, "cells": 125, "mean_from_the_stack_with_no_layer": 0.155}, "r2SCAN": {"vacuum_step_hafnia_less_silica_eV": -0.339, "slab_gap_eV": 2.078, "highest_filled_state_shares": {"Si": 0.0, "O": 0.94, "Hf": 0.03, "Ti": 0.02, "Nb": 0.0}, "lowest_empty_state_shares": {"Si": 0.01, "O": 0.3, "Hf": 0.01, "Ti": 0.18, "Nb": 0.5}, "threshold_shift_V": -1.187, "largest_force_left_eV_per_angstrom": 0.246, "dopants": {"Nb": {"effective_coordination_number": 4.04, "oxygen_bond_angstrom": 1.873, "share_of_its_oxygens_on_Si": 0.44, "share_of_its_oxygens_on_Hf": 0.33}, "Ti": {"effective_coordination_number": 4.3, "oxygen_bond_angstrom": 1.874, "share_of_its_oxygens_on_Si": 0.21, "share_of_its_oxygens_on_Hf": 0.62}}, "Si_O_Si_bridges": 43, "oxygens_on_one_Si": 10, "O_O_bonds": 0}, "structure_from_the_learned_potentials": {"cell_angstrom": [10.5, 10.5, 29.0], "elements": "Si Si O O Si O Si O Si Si O O O O O O Si O O Si O O Si O O O O O Si O O O O Si O O Si Si O O Si O Si Si O O Si Si O O O O O O Si O O O O O O O Si O O Si O Si Si O O Si O O O Hf Hf O Hf Hf O Hf Hf O O O O O O Hf O O O O O O O O O Hf Hf O O O Hf Hf O O O Hf O O O O Hf O Hf O O Hf Hf O Hf Hf Hf Hf O O O O O Hf O Hf O O O O O Hf O O O Hf O O O O Ti O Ti O O O Ti Ti O O O O Ti O O Nb Ti O O Nb O", "tags": "1010111100011110001000011011000000011001111000111010100111000110000100011122122211121221221112212221211211121222212111221211212111222211212111221111111111111111111111111", "positions_angstrom": [[1.033, 3.28, 11.928], [3.743, 7.962, 6.109], [9.453, 8.762, 10.748], [6.683, 7.696, 8.004], [9.642, 4.871, 10.463], [1.244, 7.897, 9.412], [5.161, 9.212, 14.729], [2.712, 5.623, 9.163], [7.82, 4.75, 7.162], [2.595, 2.684, 7.439], [5.491, 1.182, 6.276], [2.672, 0.202, 12.548], [4.127, 3.09, 13.121], [5.094, 10.324, 13.49], [6.315, 9.584, 9.896], [7.615, 5.301, 8.681], [2.109, 6.927, 8.419], [10.08, 1.79, 8.275], [5.926, 6.884, 10.319], [6.416, 6.373, 8.889], [4.412, 10.348, 8.238], [3.906, 3.559, 7.758], [4.159, 0.345, 6.701], [6.503, 9.31, 15.637], [4.439, 8.804, 11.507], [9.396, 4.462, 6.999], [2.561, 1.259, 15.035], [4.646, 0.792, 10.856], [6.806, 7.455, 6.392], [1.114, 6.364, 7.287], [6.284, 1.548, 8.772], [2.072, 2.208, 8.875], [2.573, 7.153, 5.257], [4.028, 4.717, 8.879], [5.128, 5.672, 8.226], [0.014, 4.022, 9.396], [10.107, 7.881, 9.52], [6.64, 1.864, 7.206], [7.368, 5.939, 6.137], [2.34, 4.095, 11.539], [1.772, 0.963, 13.653], [8.197, 4.467, 11.021], [8.648, 8.473, 12.17], [9.496, 8.738, 6.464], [3.752, 9.564, 5.809], [1.523, 3.654, 6.765], [4.208, 10.314, 12.113], [0.541, 2.485, 9.339], [4.528, 4.125, 10.351], [0.493, 5.216, 5.069], [6.889, 4.933, 13.313], [6.892, 3.44, 6.929], [7.392, 8.067, 18.446], [9.544, 8.254, 8.025], [1.056, 6.641, 5.695], [9.738, 6.384, 9.989], [0.558, 2.078, 10.914], [1.298, 2.49, 13.298], [3.296, 7.754, 7.674], [2.926, 1.389, 6.548], [8.011, 1.134, 6.809], [8.522, 9.853, 13.062], [3.922, 4.202, 11.878], [10.473, 7.84, 5.512], [5.292, 7.533, 5.777], [9.605, 1.288, 6.781], [10.063, 10.273, 6.399], [5.399, 0.351, 9.445], [0.107, 3.94, 6.061], [7.954, 8.522, 5.922], [10.096, 2.412, 5.673], [5.903, 8.383, 10.918], [3.522, 2.406, 19.886], [6.56, 3.78, 17.586], [1.984, 4.098, 22.114], [8.704, 0.597, 23.496], [5.168, 2.388, 18.484], [4.702, 7.603, 21.92], [3.457, 0.599, 23.505], [6.118, 2.348, 22.395], [4.762, 4.805, 15.352], [1.785, 7.5, 19.566], [3.086, 0.315, 19.977], [9.954, 4.101, 21.91], [10.39, 4.451, 11.94], [9.953, 0.6, 21.913], [4.753, 2.352, 23.872], [6.022, 9.371, 20.296], [4.703, 0.603, 21.918], [0.87, 5.849, 22.395], [8.944, 5.532, 19.77], [6.881, 1.118, 17.953], [0.716, 2.31, 20.364], [9.952, 7.6, 21.91], [1.983, 7.601, 22.115], [6.133, 2.097, 20.26], [10.001, 2.352, 23.87], [7.561, 9.35, 23.919], [7.56, 5.845, 23.924], [8.6, 7.442, 19.922], [6.118, 9.349, 22.397], [4.357, 5.566, 12.634], [4.312, 2.269, 16.43], [2.31, 2.349, 23.931], [10.387, 0.512, 19.599], [7.232, 0.424, 19.803], [1.637, 6.633, 17.706], [2.311, 9.35, 23.93], [8.393, 1.392, 15.537], [3.455, 7.599, 23.507], [7.232, 0.599, 22.104], [4.703, 4.106, 21.92], [1.983, 0.599, 22.117], [1.75, 0.674, 18.546], [0.87, 2.349, 22.399], [3.418, 8.805, 19.498], [0.715, 4.992, 16.849], [6.364, 6.239, 20.319], [10.002, 9.345, 23.87], [8.706, 7.596, 23.496], [9.928, 3.835, 19.605], [7.559, 2.347, 23.918], [2.849, 0.144, 16.82], [5.167, 7.545, 19.534], [0.869, 9.348, 22.398], [9.188, 6.437, 14.906], [7.233, 4.099, 22.105], [1.104, 5.721, 20.378], [9.518, 5.943, 16.938], [8.812, 9.719, 20.071], [7.229, 7.597, 22.112], [3.455, 4.099, 23.506], [10.002, 5.846, 23.867], [8.706, 4.096, 23.494], [0.653, 6.75, 15.363], [5.382, 6.863, 17.584], [4.752, 5.85, 23.882], [2.065, 4.038, 15.552], [2.31, 5.85, 23.926], [2.812, 4.349, 19.89], [1.183, 9.512, 20.357], [10.287, 7.882, 18.818], [4.754, 9.352, 23.876], [6.116, 5.847, 22.403], [4.277, 0.479, 18.322], [7.098, 6.459, 15.509], [5.096, 7.704, 14.116], [0.386, 0.241, 14.019], [8.413, 4.098, 12.856], [3.509, 6.261, 19.813], [7.252, 7.967, 16.611], [8.792, 2.026, 19.561], [4.176, 4.287, 18.25], [3.947, 9.464, 15.734], [8.592, 1.891, 17.428], [5.538, 5.955, 13.999], [9.358, 4.539, 14.344], [8.625, 2.233, 12.848], [1.401, 9.266, 16.749], [1.323, 4.088, 18.563], [5.436, 5.081, 17.172], [9.667, 3.407, 17.538], [9.01, 8.305, 16.076], [9.084, 0.85, 13.96], [0.273, 7.878, 16.89], [7.06, 8.237, 12.01], [9.68, 0.54, 17.7], [3.564, 3.177, 15.026], [9.241, 7.297, 13.06]]}, "structure_after_r2SCAN": {"cell_angstrom": [10.5, 10.5, 29.0], "elements": "Si Si O O Si O Si O Si Si O O O O O O Si O O Si O O Si O O O O O Si O O O O Si O O Si Si O O Si O Si Si O O Si Si O O O O O O Si O O O O O O O Si O O Si O Si Si O O Si O O O Hf Hf O Hf Hf O Hf Hf O O O O O O Hf O O O O O O O O O Hf Hf O O O Hf Hf O O O Hf O O O O Hf O Hf O O Hf Hf O Hf Hf Hf Hf O O O O O Hf O Hf O O O O O Hf O O O Hf O O O O Ti O Ti O O O Ti Ti O O O O Ti O O Nb Ti O O Nb O", "tags": "1010111100011110001000011011000000011001111000111010100111000110000100011122122211121221221112212221211211121222212111221211212111222211212111221111111111111111111111111", "positions_angstrom": [[1.075, 3.225, 11.931], [3.743, 7.962, 6.109], [9.566, 8.865, 10.706], [6.683, 7.696, 8.004], [9.766, 4.918, 10.448], [1.289, 7.944, 9.381], [5.567, 9.322, 14.672], [2.712, 5.622, 9.172], [7.82, 4.75, 7.162], [2.595, 2.684, 7.439], [5.491, 1.182, 6.276], [2.898, 0.287, 12.599], [4.42, 3.09, 13.035], [5.395, 10.405, 13.42], [6.38, 9.585, 9.828], [7.615, 5.301, 8.681], [2.109, 6.927, 8.419], [10.08, 1.79, 8.275], [6.017, 6.909, 10.342], [6.416, 6.373, 8.889], [4.412, 10.348, 8.238], [3.906, 3.559, 7.758], [4.159, 0.345, 6.701], [6.98, 9.422, 15.442], [4.59, 8.839, 11.542], [9.396, 4.462, 6.999], [2.909, 1.473, 14.992], [4.742, 0.813, 10.833], [6.806, 7.455, 6.392], [1.114, 6.364, 7.287], [6.284, 1.548, 8.772], [2.072, 2.208, 8.875], [2.573, 7.153, 5.257], [4.028, 4.717, 8.879], [5.128, 5.672, 8.226], [0.083, 4.042, 9.36], [10.157, 7.932, 9.511], [6.64, 1.864, 7.206], [7.368, 5.939, 6.137], [2.462, 3.871, 11.518], [2.002, 0.998, 13.737], [8.335, 4.52, 11.009], [8.818, 8.635, 12.171], [9.496, 8.738, 6.464], [3.752, 9.564, 5.809], [1.523, 3.654, 6.765], [4.4, 10.364, 12.131], [0.545, 2.489, 9.336], [4.609, 4.134, 10.304], [0.493, 5.216, 5.069], [7.02, 5.142, 13.209], [6.892, 3.44, 6.929], [8.006, 8.427, 18.37], [9.544, 8.254, 8.025], [1.056, 6.641, 5.695], [9.82, 6.428, 9.971], [0.529, 2.07, 10.901], [1.216, 2.412, 13.317], [3.296, 7.754, 7.674], [2.926, 1.389, 6.548], [8.011, 1.134, 6.809], [8.753, 10.05, 12.99], [4.019, 4.156, 11.827], [10.473, 7.84, 5.512], [5.292, 7.533, 5.777], [9.605, 1.288, 6.781], [10.063, 10.273, 6.399], [5.432, 0.337, 9.427], [0.107, 3.94, 6.061], [7.954, 8.522, 5.922], [10.096, 2.412, 5.673], [6.041, 8.424, 10.915], [4.241, 2.75, 19.758], [7.258, 4.045, 17.313], [2.717, 4.45, 21.978], [9.436, 0.949, 23.36], [5.868, 2.724, 18.353], [5.435, 7.955, 21.784], [4.19, 0.951, 23.369], [6.851, 2.701, 22.259], [5.184, 4.955, 15.258], [2.46, 7.851, 19.42], [3.824, 0.676, 19.896], [10.687, 4.453, 21.774], [10.561, 4.513, 11.9], [10.686, 0.952, 21.778], [5.486, 2.704, 23.736], [6.706, 9.735, 20.182], [5.436, 0.955, 21.782], [1.603, 6.201, 22.26], [9.686, 5.889, 19.701], [7.56, 1.447, 17.844], [1.434, 2.665, 20.228], [10.684, 7.952, 21.775], [2.716, 7.953, 21.98], [6.842, 2.468, 20.119], [10.734, 2.704, 23.734], [8.294, 9.702, 23.784], [8.293, 6.197, 23.789], [9.212, 7.763, 19.863], [6.85, 9.701, 22.262], [4.307, 5.59, 12.547], [4.729, 2.44, 16.37], [3.043, 2.701, 23.795], [11.081, 0.841, 19.497], [7.929, 0.769, 19.686], [2.29, 7.03, 17.544], [3.044, 9.702, 23.794], [8.912, 1.556, 15.479], [4.188, 7.951, 23.371], [7.965, 0.951, 21.968], [5.436, 4.459, 21.784], [2.716, 0.951, 21.981], [2.445, 1.014, 18.473], [1.603, 2.701, 22.263], [4.102, 9.157, 19.34], [1.403, 5.368, 16.72], [7.125, 6.635, 20.177], [10.735, 9.697, 23.734], [9.439, 7.948, 23.361], [10.68, 4.196, 19.478], [8.292, 2.699, 23.783], [3.475, 0.468, 16.79], [5.85, 7.908, 19.424], [1.602, 9.7, 22.263], [9.675, 6.653, 14.915], [7.966, 4.451, 21.969], [1.831, 6.063, 20.228], [10.149, 6.117, 16.903], [9.502, 10.052, 19.969], [7.962, 7.949, 21.976], [4.188, 4.451, 23.37], [10.734, 6.198, 23.731], [9.439, 4.448, 23.359], [1.151, 6.98, 15.221], [6.009, 7.208, 17.479], [5.485, 6.202, 23.746], [2.493, 4.233, 15.308], [3.042, 6.202, 23.79], [3.57, 4.707, 19.723], [1.872, 9.834, 20.228], [10.924, 8.218, 18.693], [5.487, 9.704, 23.74], [6.848, 6.199, 22.267], [4.987, 0.808, 18.24], [7.636, 6.526, 15.687], [5.407, 7.802, 14.086], [0.704, 0.133, 14.11], [8.594, 4.242, 12.869], [4.22, 6.628, 19.663], [7.704, 8.166, 16.586], [9.494, 2.352, 19.439], [4.956, 4.636, 18.116], [4.439, 9.639, 15.749], [9.296, 2.205, 17.352], [5.605, 6.047, 13.752], [9.565, 4.741, 14.271], [8.826, 2.404, 12.837], [1.927, 9.614, 16.682], [2.08, 4.452, 18.405], [6.23, 5.419, 16.913], [10.408, 3.674, 17.444], [9.497, 8.47, 16.022], [9.48, 1.007, 13.886], [0.826, 8.228, 16.817], [7.241, 8.348, 11.966], [10.361, 0.839, 17.595], [4.007, 3.343, 14.952], [9.456, 7.478, 13.05]]}, "run_times": ["melt and quench of 2 cells with the learned potential PET-MAD, 64 runs (169 atoms): 2,472 to 5,498 s each on 4 vCPUs (AMD EPYC, Intel Xeon).", "r²SCAN relaxation, 127 runs (169 atoms): 113 to 826 s each on 16 vCPUs (AMD EPYC, Intel Xeon).", "HSE06 single point, 4 runs (169 atoms): 507 to 950 s each on 16 vCPUs (AMD EPYC, Intel Xeon)."]}